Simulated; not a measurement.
{"formula": "C3H8N4O2S", "space_group": "P2_1/c", "property": "effective masses", "method": {"name": "r²SCAN+rVV10 without spin–orbit coupling or phonons, as the bare bands' conductivity masses, averaged over each edge's carriers at 300 K", "program": "The DFT code and BoltzTraP2 26.3.1"}, "notes": ["A carrier's mass is the harmonic mean over directions.", "The distance to the next band is the least at one k-point, among the states within 0.1 eV of the edge.", "Values are capped at 50 mₑ. A heavier mass is only rough, and the interpolation's noise can make it far too light.", "Coordinates of k are in the reciprocal axes of the conventional cell.", "The remaining notes are on the crystal's structure and ground state.", "In a crystal of molecules, the gap in r²SCAN+rVV10 was typically 35 to 45% narrower than by G₀W₀ in our tests."], "structure": {"cell": {"a": 12.775, "b": 5.393, "c": 11.325, "beta": 115.89}, "sites": [["C", "4e", 0.0868, 0.2327, 0.0482], ["C", "4e", 0.2264, 0.6688, 0.2996], ["C", "4e", 0.3532, 0.1917, 0.9113], ["H", "4e", 0.041, 0.1452, 0.4623], ["H", "4e", 0.0882, 0.7381, 0.3433], ["H", "4e", 0.1061, 0.5534, 0.7348], ["H", "4e", 0.2147, 0.0629, 0.9357], ["H", "4e", 0.2512, 0.6052, 0.6715], ["H", "4e", 0.3108, 0.1677, 0.5514], ["H", "4e", 0.3547, 0.6474, 0.2438], ["H", "4e", 0.4285, 0.0232, 0.5401], ["O", "4e", 0.0436, 0.2037, 0.1271], ["O", "4e", 0.1802, 0.1338, 0.0587], ["N", "4e", 0.1346, 0.7081, 0.7938], ["N", "4e", 0.2616, 0.0305, 0.8818], ["N", "4e", 0.2802, 0.7386, 0.229], ["N", "4e", 0.3615, 0.1463, 0.5035], ["S", "4e", 0.4451, 0.1949, 0.8408]], "relaxed_in": "r²SCAN+rVV10", "starting_structure": "a measured one from the Crystallography Open Database"}, "values": {"electron_mass_mₑ": 7.3, "electron_masses_by_direction_mₑ": {"at 2° from c": 3.9, "along b": 9.9, "at 2° from the normal to the bc plane": 20}, "electron_density_of_states_mass_mₑ": 7.1, "effective_density_of_conduction_states_at_300_K_per_cm3": 4.8e+20, "conduction_bottom_at": "zone-boundary point k = (0.5, 0, 0)", "distance_to_the_next_conduction_band_eV": 0.0, "hole_mass_mₑ": 3.8, "hole_masses_by_direction_mₑ": {"along c": 1.4, "along b": 9.6, "normal to the bc plane": "over 50"}, "hole_density_of_states_mass_mₑ": 5.1, "effective_density_of_valence_states_at_300_K_per_cm3": 2.9e+20, "valence_top_at": "zone-boundary point k = (0.5, 0, 0)", "distance_to_the_next_valence_band_eV": 0.02}, "ground_state": {"method": "r²SCAN+rVV10", "program": "dft", "energy_above_hull_meV_per_atom": 76, "magnetic_order": "none"}, "notes_on_the_results": {"notes": ["Holes, whose edge lies at the zone-boundary point k = (0.5, 0, 0): 1.45 mₑ along c, 9.58 along b and 320 normal to the bc plane, with a harmonic mean of 3.77. Their density-of-states mass, with all bands and valleys, is 5.12 mₑ. At the edge's own wavevector, the next band lies 0.14 eV lower. Among the states within 0.1 eV of the edge, that vertical distance falls to about 0.02 eV."], "on_the_method": {"known_error": "We have no test on crystals of molecules or on bands as narrow as its electrons' and holes', whose masses depend strongly on the functional, and whose real carriers often hop as small polarons."}}, "run_times": {"this_property": ["r²SCAN+rVV10 single point with band energies, 6 runs (72 atoms, 16 k-points): from 10 s (bands at 28 k-points) to 1.9 min (bands at 320 k-points) on 16 vCPUs, summing to 4.9 min.", "BoltzTraP2, band interpolation and Boltzmann transport (72 atoms, 11 bands, 472 irreducible k-points): 15 s on 4 vCPUs (AMD EPYC).", "Together these used 79 vCPU-minutes."]}}